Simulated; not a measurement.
{"formula": "Ni14PdCu", "space_group": "Amm2", "property": "electric field gradients and quadrupole couplings", "method": {"name": "r²SCAN", "program": "our DFT code", "known_error": "In our tests on 74 crystals, none a known magnet or with a U, 83 quadrupole couplings lay typically 10% from the measured ones, but small ones can be far off, and in four salts with nearly degenerate d orbitals Fe's Mössbauer splittings were mostly 1.6 to 3 times too large."}, "notes": ["The gradients are for atoms at rest. Vzz is the tensor's principal value of largest size. A coupling is the size of eQVzz/h, for the isotope's tabulated quadrupole moment Q (Stone, IAEA, INDC(NDS)-0833, 2021). A site's number counts its element's sites in the structure's order.", "The gradient at Pd is what is left of large parts that cancel. In our repeats of gradients over 0.3 × 10²¹ V/m² that passed our other checks, our DFT code's and VASP's sizes differed by over a quarter at 3 of 36 sites of Pd and 12 of 55 of Pt.", "The gradients are those of the magnetic state, whose order, uneven filling of the orbitals or slight distortion can give a site a gradient or an asymmetry that the structure's symmetry forbids. Where it makes a site's atoms differ, the largest is given. An NQR line leaves out the hyperfine field of that order, which would split it.", "The remaining notes are on the crystal's structure and ground state.", "r²SCAN can give a metal moments that are too large, or that the real one lacks, and can choose the wrong order."], "caution": "Some of these results are doubtful; see the notes after them.", "values": {"sites": {"Ni1": {"Vzz_1e21_V_per_m2": -0.58, "asymmetry": 0.43, "isotope": "61Ni", "quadrupole_coupling_size_MHz": 2.29, "highest_NQR_line_MHz": 1.18}, "Ni2": {"Vzz_1e21_V_per_m2": 1.09, "asymmetry": 0.1, "isotope": "61Ni", "quadrupole_coupling_size_MHz": 4.27, "highest_NQR_line_MHz": 2.14}, "Ni3": {"Vzz_1e21_V_per_m2": -1.29, "asymmetry": 0.62, "isotope": "61Ni", "quadrupole_coupling_size_MHz": 5.07, "highest_NQR_line_MHz": 2.7}, "Ni4": {"Vzz_1e21_V_per_m2": -1.98, "asymmetry": 0.4, "isotope": "61Ni", "quadrupole_coupling_size_MHz": 7.77, "highest_NQR_line_MHz": 3.99}, "Ni5": {"Vzz_1e21_V_per_m2": null}, "Ni6": {"Vzz_1e21_V_per_m2": 1.98, "asymmetry": 0.95, "isotope": "61Ni", "quadrupole_coupling_size_MHz": 7.75, "highest_NQR_line_MHz": 4.42}, "Ni7": {"Vzz_1e21_V_per_m2": -1.66, "asymmetry": 0.88, "isotope": "61Ni", "quadrupole_coupling_size_MHz": 6.49, "highest_NQR_line_MHz": 3.64}, "Pd": {"Vzz_1e21_V_per_m2": -1.17, "asymmetry": 0.08, "isotope": "105Pd", "quadrupole_coupling_size_MHz": 18.6, "highest_NQR_line_MHz": 5.58}, "Cu": {"Vzz_1e21_V_per_m2": -1.38, "asymmetry": 0.29, "Vzz_axis": "along b (towards a neighbouring Pd)", "isotope": "63Cu", "quadrupole_coupling_size_MHz": 7.37, "highest_NQR_line_MHz": 3.73}}}, "structure": {"cell": {"a": 8.152, "b": 4.978, "c": 8.636}, "sites": [["Ni", "2a", 0, 0, 0], ["Ni", "2a", 0, 0, 0.5003], ["Ni", "4c", 0.2451, 0, 0.1634], ["Ni", "4c", 0.2488, 0, 0.6652], ["Ni", "4d", 0, 0.2501, 0.7488], ["Ni", "4e", 0.5, 0.2489, 0.0824], ["Ni", "8f", 0.2432, 0.2471, 0.9169], ["Pd", "2b", 0.5, 0, 0.3324], ["Cu", "2b", 0.5, 0, 0.833]], "relaxed_in": "r²SCAN", "starting_structure": "a calculated one from the Alexandria database"}, "ground_state": {"method": "r²SCAN", "program": "our DFT code", "energy_above_hull_meV_per_atom": 58, "magnetic_order": "ferromagnetic"}, "notes_on_the_results": {"notes": ["In 10²¹ V/m², Vzz comes out as +0.18 (asymmetry 0.91) at Ni5. That isn't given as a value, since it changes much with the k-points.", "At Cu, a coarser mesh of k-points changes the gradient by 5%.", "By Löwdin's projections, Cu's d orbitals hold 9.75 electrons, and dxy + dx²−y² − (dxz + dyz)/2 − dz² is 0.00, with z along the axis of Vzz. These counts move charge from anions to cations, so they compare only between sites with like neighbours, and to about 0.03 electron. A positive imbalance makes Vzz more positive, but uneven p orbitals, which aren't counted, often outweigh it.", "The gradient at Ni1, Ni2, Ni3, Ni4, Ni6 and Ni7 is less sure than the known error says. In our repeats of gradients over 0.3 × 10²¹ V/m² that passed our other checks, our DFT code's and VASP's sizes differed by over a quarter at 17 of 48 sites of Ni and 12 of 44 of Ir, against 4% of all others.", "At Ni1, Ni2, Ni3, Ni4, Ni6, Ni7 and Pd, a coarser mesh of k-points may change the gradient by up to a quarter, or by 0.04 × 10²¹ V/m² where it is small.", "Where the asymmetry is near 1, Vzz's sign and axis say little."]}, "run_times": {"this_property": ["Our DFT code, r²SCAN single point with electric field gradients, 2 runs (16 atoms, spin-polarised): 8.1 min (480 k-points) and 17 min (1,080 k-points) on 16 vCPUs (Intel Xeon).", "Our DFT code, r²SCAN single point (16 atoms, 1,296 k-points, spin-polarised): 17 min on 16 vCPUs (Intel Xeon).", "Together these used 11 vCPU-hours."]}}